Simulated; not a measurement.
{"formula": "Pd3Au2Ge", "space_group": "Cmmm", "property": "band gap", "method": {"name": "HSE06, without phonons or spin–orbit coupling", "program": "dft", "known_error": "In our tests HSE06 closed several narrow gaps, of up to 0.3 eV, and an optical one of 0.75 eV. A zero can also be false where the real crystal has a lower symmetry."}, "values": {"band_gap_eV": 0.0, "band_gap_with_spin_orbit_eV": null}, "structure": {"cell": {"a": 4.26, "b": 12.827, "c": 6.939}, "sites": [["Pd", "4k", 0, 0, 0.2594], ["Pd", "8n", 0, 0.3231, 0.2836], ["Au", "2b", 0.5, 0, 0], ["Au", "2c", 0.5, 0, 0.5], ["Au", "4i", 0, 0.1667, 0], ["Ge", "4j", 0, 0.1545, 0.5]], "relaxed_in": "r²SCAN", "starting_structure": "a calculated one from the Alexandria database"}, "ground_state": {"method": "r²SCAN", "program": "dft", "energy_above_hull_meV_per_atom": 80, "band_gap_eV": 0.0, "band_gap_with_spin_orbit_eV": 0.0, "magnetic_order": "none"}, "notes_on_the_results": {"notes": ["HSE06 with spin–orbit coupling wasn't run, since so plain a metal would have no gap with it either."]}, "run_times": {"this_property": ["HSE06 single point with band energies (12 atoms, 96 k-points, bands at 6 k-points): 81 s on 16 vCPUs (Intel Xeon)."]}}